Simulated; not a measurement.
{"formula": "Ba2BiO4", "space_group": "I4/mmm", "property": "relaxed structure and formation energy", "method": {"name": "r²SCAN", "program": "dft", "known_error": "On oxides and halides in our tests, it missed measured formation enthalpies by 0.07 eV per atom and volumes by 1% on average. Its competing phases and elements may have used any of our builds. Put on one zero, their energies agreed within 0.13 meV per atom in nine of ten, but about one magnetic run in fifty ended in another state."}, "notes": ["A learned potential took the relaxation's first steps, and DFT finished it. No distortion of lower symmetry was looked for, except any that an order of spins or orbitals brings, so the crystal may be unstable against one.", "The values with spin–orbit coupling rest on a further run, with no atom moved. All the others leave it out. In our tests on four compounds of Pb, formation energies lay 0.12 eV per atom below measured enthalpies on average without the coupling, and 0.03 below with it.", "The hull is built from a list of measured and predicted phases of these elements, in the same method. Most of those were relaxed by a learned potential and then loosely by DFT, which in a few left the potential's cell as it was.", "Without spin–orbit coupling, which lowers free atoms of Tl, Pb, Bi and Po, the cohesive energy is too high.", "The states at the Fermi level are averaged over about 0.1 eV.", "A label such as O1 counts that element's sites, in the structure's order.", "The formation energy is relative to bcc Ba, rhombohedral Bi and O₂ molecules."], "caution": "Some of these results are doubtful; see the notes after them.", "values": {"formation_energy_eV_per_atom": -2.225, "energy_above_hull_meV_per_atom": 8, "cohesive_energy_eV_per_atom": 4.76, "band_gap_eV": 0.0, "states_at_fermi_level_per_eV_per_atom": 0.11, "unenhanced_sommerfeld_coefficient_mJ_per_K2_per_mol_of_atoms": 0.25, "density_g_per_cm3": 7.08, "volume_Å3_per_atom": 18.35, "magnetic_order": "none", "formation_energy_with_spin_orbit_eV_per_atom": -2.157, "band_gap_with_spin_orbit_eV": 0.0, "states_at_fermi_level_with_spin_orbit_per_eV_per_atom": 0.11, "dimensions_of_bonding": 3, "is_polar": false, "nearest_neighbours_Å": {"Bi–O": 2.18, "Ba–O": 2.52}, "neighbours": {"Ba": "9 O (1 at 2.52, 4 at 2.95 and 4 at 3.09 Å)", "Bi": "6 O (4 at 2.18 and 2 at 2.25 Å) [BiO₆ octahedron]", "O1": "2 Bi at 2.18 Å (180° apart) and 4 Ba at 2.95 Å", "O2": "1 Bi at 2.25 Å and 5 Ba (1 at 2.52 and 4 at 3.09 Å)"}, "shortest_distances_of_other_pairs_Å": {"Ba–Bi": 3.67, "Ba–Ba": 3.98}, "lowest_mixture_of_other_formulas": [{"formula": "Ba3Bi2O7", "space_group": "P2_1/m", "share_of_atoms": 0.857, "formation_energy_eV_per_atom": -2.144, "structure_is_by_analogy": true}, {"formula": "BaO", "space_group": "Fm-3m", "share_of_atoms": 0.143, "formation_energy_eV_per_atom": -2.759, "structure_is_from": "the Materials Project"}], "energy_above_that_mixture_meV_per_atom": 7}, "structure": {"cell": {"a": 4.36, "c": 13.517}, "sites": [["Ba", "4e", 0, 0, 0.353], ["Bi", "2a", 0, 0, 0], ["O", "4c", 0, 0.5, 0], ["O", "4e", 0, 0, 0.1662]], "relaxed_in": "r²SCAN", "before_relaxation": {"source": "a calculated one from the Open Quantum Materials Database", "space_group": "I4/mmm", "cell": {"a": 4.376, "c": 13.556}, "sites": [["Ba", "4e", 0, 0, 0.3537], ["Bi", "2a", 0, 0, 0], ["O", "4c", 0, 0.5, 0], ["O", "4e", 0, 0, 0.1665]]}}, "notes_on_the_results": {"notes": ["Through its 9 O, Ba shares faces with 5 Ba and 4 Bi, edges with 4 Ba, and corners with 8 Ba and 1 Bi. Through its 6 O, Bi shares faces with 8 Ba, and corners with 2 Ba and 4 Bi (Bi–O–Bi 180°).", "The crystal lies 8 meV per atom above another structure of this formula, one built by analogy with a form of Sr₂IrO₄, in space group P1. That structure has a formation energy of −2.232 eV per atom and 18.5 Å³ per atom, and is listed with 28 atoms in its primitive cell. On its own mesh of k-points, that structure's gap is 0.4 eV in r²SCAN (a full calculation, which looks between those k-points, may find it up to 1 eV narrower, or closed).", "The relaxed crystal is itself among the listed phases, one from OQMD.", "No moments survive from a start with parallel spins.", "By the formula's charges, its Bi has a partly filled s shell, so in the real crystal those ions may split into two valences and open a gap. In our tests BaBiO₃, SrBiO₃ and BiO₂ were metals with one Bi site, but had gaps in lower forms with two."]}, "run_times": {"relaxation_and_ground_state": ["The learned potential PET-MAD, first guess at the structure, which DFT may not use (7 atoms): 13 s on 4 vCPUs (Intel Xeon).", "r²SCAN single point, 4 runs (7 atoms): from 4 s (147 k-points, light settings) to 23 s (800 k-points) on 4 vCPUs, summing to 39 s.", "r²SCAN relaxation (7 atoms, 288 k-points, 5 steps): 8 s on 4 vCPUs (AMD EPYC 9R45).", "r²SCAN single point with band energies (7 atoms, 400 k-points, bands at 172 k-points): 5 s on 16 vCPUs (AMD EPYC).", "r²SCAN single point with density of states (7 atoms, 147 k-points, 1,176-point k-mesh for the density of states): 7 s on 4 vCPUs (AMD EPYC 9R45).", "r²SCAN+SOC single point with density of states (7 atoms, 147 k-points, 1,176-point k-mesh for the density of states): 7 s on 16 vCPUs (AMD EPYC).", "Together these used 7.7 vCPU-minutes."]}}